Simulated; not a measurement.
{"formula": "Y6Ag5Ge", "space_group": "Cmmm", "property": "optical response and colour of a metal", "method": {"name": "r²SCAN", "program": "dft", "known_error": "In our tests on 21 metals, its reflectance near 633 nm missed the measured one by 4 percentage points in the median, but by 19 to 28 in copper, TiN and AuAl₂, and in an earlier test by 38 in VN."}, "notes": ["The spectrum is that of independent particles, without local fields or spin–orbit coupling. The free electrons' damping isn't calculated, but taken as 0.1 eV. The transitions between bands are smeared by 0.1 eV, and their lifetimes, which would smooth peaks and dips, are left out.", "A reflectance is a flat surface's at normal incidence, and the colour is that of its mirror reflection in daylight. They and ε are means over polarisations. The film is free-standing and has that mean ε, and the sunlight is AM1.5G. The sphere is far smaller than the wavelength, and a value for a range is a mean over photon energy. The dip is the lowest clear local minimum from 390 to 750 nm, and its place is only rough.", "r²SCAN puts the filled d bands of Ag too high, so any transitions from them begin too low, in a true metal by some tenths of an eV.", "The lowest plasmon is taken as the first energy at which ε₁ rises through zero with an ε₂ under 2, or under 5 if that zero is sharp. The strongest peak of energy loss can lie far higher. Over 8 eV ε₁ often grazes zero, so the plasmon can be many eV wide, and another zero could have counted. Its energy hasn't been tested against measurement."], "values": {"unscreened_plasma_energy_of_free_electrons_eV": 2.98, "least_unscreened_plasma_energy_over_polarisations_eV": 2.67, "polarisation_of_plasmon_and_onset": "along a", "lowest_plasmon_eV": 11.79, "interband_onset_eV": null, "reflectance_percent": {"450 nm": 38, "550 nm": 44, "633 nm": 49, "650 nm": 49}, "permittivity_at_633_nm": {"ε1": -1.9, "ε2": 11}, "dip_in_reflectance": {"wavelength_nm": 420, "reflectance_percent": 36}, "interband_ε2": {"0.5 eV": 86, "0.75 eV": 41, "1 eV": 24, "1.25 eV": 18, "1.5 eV": 15, "2 eV": 11, "3 eV": 8.7, "5 eV": 5.2}, "plasmonic_quality_−ε1/ε2_at_633_nm": 0.17, "colour_CIELAB": {"L*": 72, "a*": 2, "b*": 7, "C*": 8}, "sunlight_absorbed_by_an_opaque_piece_percent": 45, "daylight_through_a_10_nm_film_percent": 41, "width_of_hyperbolic_range_eV": 0.0, "absorption_of_a_small_sphere_in_water_um2_per_um3": {"400 to 700 nm": 23, "700 to 1350 nm": 8.3}, "mean_interband_ε2_from_800_to_2500_nm": 31}, "structure": {"cell": {"a": 5.088, "b": 15.421, "c": 7.223}, "sites": [["Y", "4k", 0, 0, 0.2559], ["Y", "8n", 0, 0.3355, 0.2494], ["Ag", "2b", 0.5, 0, 0], ["Ag", "4i", 0, 0.1664, 0], ["Ag", "4j", 0, 0.1761, 0.5], ["Ge", "2c", 0.5, 0, 0.5]], "relaxed_in": "r²SCAN", "starting_structure": "a calculated one from the Alexandria database"}, "ground_state": {"method": "r²SCAN", "program": "dft", "energy_above_hull_meV_per_atom": 36, "magnetic_order": "none"}, "notes_on_the_results": {"notes": ["The free electrons' plasma energy is 2.98 eV (3.3 along a, 2.9 along b and 2.7 along c). The plasmon is given for light polarised along a, where the crystal conducts best. That polarisation's ε₁ first rises through zero at 2.34 eV, but with an ε₂ of 8.4 that is too damped to count as a plasmon. The lowest zero that is sharp, or has little loss, is the plasmon at 11.79 eV.", "Up to 8 eV, the mean ε₂ of the transitions between bands has a local peak of 6.9 at 5.6 eV. For light polarised along a, the ε₂ of the transitions between bands is already over 1 at 0.3 eV, the lowest energy that is looked at, so no onset is given. A clear window, in which it stays under 1 just above the plasmon, is looked for only where the plasmon lies under 5 eV.", "At 633 nm, depending on the polarisation, it reflects 49% along a, 50% along b and 46% along c, a contrast of 4 points.", "Between 0.5 and 5 eV, a small sphere of it in water absorbs with its most prominent peak at 4.80 eV, where its cross-section for each volume is 72 μm² per μm³ and ε is −0.52 + 5.2i for the polarisation that absorbs most. The sphere's plasmon needs ε₁ near −3.5 and a small ε₂.", "From 3.07 eV to 3.39 eV, ε₁ is negative for one polarisation and positive for another, and that is the widest of several such stretches. But to count as hyperbolic it has to be larger in size than ε₂ in both, and no such range is 0.05 eV wide. Within that stretch it comes nearest at 3.28 eV, where ε is 3.5 + 10i along a, 2.2 + 9.2i along b and −0.67 + 8.9i along c."]}, "run_times": {"this_property": ["r²SCAN single point with independent-particle optics (12 atoms, 192 k-points, 96-point k-mesh for the optics, 199 bands, k·p interpolation between the k-points): 2.8 min on 4 vCPUs (AMD EPYC)."]}}